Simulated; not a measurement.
{"subject": "Diffusion of one Cu adatom on Ta(110) with Ga in a quarter of its top layer", "series": ["Adatoms on Ta(110) with Ga in a quarter of its top layer, in which the adatom changes", "Cu adatoms on Ta(110), with a solute in a quarter of its top layer, in which the solute changes"], "substrate": "The cell has Ga₄Ta₆₀ and one adatom, in 11.41 × 11.41 Å at 109°, and is 22.5 Å high. It was cut from the bcc crystal (a = 3.294 Å in r²SCAN+rVV10), with close-packed rows along x, and its lowest 32 atoms are held. The added element's arrangement is a chosen model, p(2×2), and wasn't compared with others, such as mixed, clustered or misfitted ones. The clean slab was relaxed in each semilocal method, also from one random shake, which found nothing lower by over 0.02 eV. No other reconstruction was tried, whatever the real face does.", "method": {"r²SCAN+rVV10": "Plane-wave PAW in the DFT code, with a cutoff of 450 eV (the middle of a smooth one), 3 × 3 k-points centred on Γ, Gaussian smearing of 0.15 eV extrapolated to zero, and a dipole correction. Sites and saddles were run without spin, unless a test of each found a lower magnetic state. Each site and saddle is converged to 0.03 eV/Å on DFT's own forces, and each saddle's DFT curvature along its path is negative or nearly zero, unless a doubt says otherwise. Forces had an SCF tolerance of 1e-6 eV an atom, which is looser than the default. Each energy had the default, and the program's search for lower electronic states.", "PBEsol": "Converged in the same way at its own lattice constant (-0.4%), with a cutoff of 420 eV. Its points began at r²SCAN+rVV10's, and it had no search of its own for other sites or paths.", "RPBE": "Converged in the same way at its own lattice constant (+1.4%), with a cutoff of 420 eV. r²SCAN+rVV10's points didn't give its barriers, so it had a search of its own, from those paths.", "search": "The learned potential PET-MAD-S v1.6.0 and then PET-OMat-S v1.0.0, corrected to this case's 31 r²SCAN+rVV10 points, proposed the structures. From 13 unlike places it found 2 sites and traced 5 paths between sites, and 4 exchanges with one surface atom, of which DFT followed the lowest if it came within about 0.6 eV of the hops. Every energy here is DFT's, but which sites a saddle joins, and the stability of each point in other directions, rest on that corrected potential.", "left_out": "The energies have no zero-point or thermal part, and no spin–orbit coupling. The cell is neutral, and the surface has no defects but those named."}, "known_errors": ["No measurement on a strained, capped, alloyed or partly covered metal was compared. Against 87 measured barriers on flat faces, mostly of metals, r²SCAN+rVV10's median error is 26% (0.08 eV), more often too high than too low, which misses our mark of 20%. Between cases that share an adatom or a substrate and differ by over 0.1 eV, it has the right order in 169 of 186 pairs, with a mean error of 47% of the mean difference. The measurements have errors too, and those of different laboratories sometimes differ severalfold. On the 67 that all three have, the median errors are 25% in r²SCAN+rVV10, 26% in PBEsol and 19% in RPBE.", "Against 26 measured adsorption energies of metal atoms, nearly all on metals, r²SCAN+rVV10's median error is 26% (0.53 eV; always guessing the measured median gives 15%), and it binds too strongly in 21. That misses our mark of 10%.", "A harder search from other starts, begun on another potential, was made for 24 random cases of this sort. It changed none of 31 barriers by over 0.03 eV, and 2 more had a value in only one of the searches. Rearranged structures are only met by chance, and it met one over 0.1 eV below the usual search's lowest in 1 of those cases. In one its lowest site was 1.6 eV (20%) higher.", "In 15 random cases on flat metals, two more layers with a finer k-mesh and more vacuum changed barriers by a mean of 0.01 eV (2% of their mean size) and at most 0.03 eV, and adsorption energies by a mean of 0.04 eV (1% or less of their mean size) and at most 0.14 eV. In 1 case the larger cell gave no barrier. In one more the two cells' lowest sites were unlike structures, 2.8 eV apart.", "In 11 random cases on flat metals, a wider cell changed barriers by a mean of 0.01 eV (3% of their mean size) and at most 0.07 eV, and adsorption energies by a mean of 0.04 eV (1% of their mean size) and at most 0.11 eV. In one more the two cells' lowest sites were unlike structures, 1.1 eV apart."], "meanings": "An adsorption energy is from the clean slab and the free atom, and is negative where the atom binds. A barrier for hopping is the highest saddle on the lowest route that was found from the adatom's lowest site to a copy of it, less that site's energy. A structure counts as rearranged, and not as a site, if an atom of the slab has left its place, or if the adatom lies over 2 Å below where it would touch the slab from above (by covalent radii). In an exchange the adatom takes a surface atom's place, and that atom becomes the adatom. Its barrier also counts from the lowest site.", "doubts": ["Some of these results are doubtful; see the notes after them."], "energies_eV": {"barrier for hopping, in the easiest direction": {"r²SCAN+rVV10": 0.557, "PBEsol": 0.517, "RPBE": 0.417}, "barrier for exchange with a surface atom": {"r²SCAN+rVV10": 0.779, "PBEsol": 0.728, "RPBE": 0.737}, "adsorption energy": {"r²SCAN+rVV10": -3.905, "PBEsol": -3.819, "RPBE": -3.061}}, "agreement_between_methods": ["The barrier for hopping spans 0.140 eV among these 3 methods, or 28% of their mean size.", "The adsorption energy spans 0.844 eV among these 3 methods, or 23% of their mean size.", "Of the easiest hop and exchange, the easiest hop is lower in r²SCAN+rVV10, PBEsol and RPBE.", "They agree on the sign of each energy that more than one of them gives."], "rates_per_second": {"about": "At 25, 100, 250 and 400 °C, for crossing one copy of that saddle from the site that its barrier counts from, by transition-state theory with no tunnelling or recrossing. Every method takes r²SCAN+rVV10's prefactors, which treat the adatom alone, on a held slab, as a quantum harmonic oscillator. The prefactors haven't been checked against measurements, and an error of 0.1 eV in a barrier changes a rate 49-fold at 25 °C and 5.6-fold at 400 °C.", "hopping, in the easiest direction": {"prefactor": "3.5e12, 3.5e12, 3.5e12, 3.5e12 (from vibrations of 3.1, 4.1 and 4.8 THz at the site, and 3.3 and 5.4 THz across the saddle)", "r²SCAN+rVV10": "1.3e3, 1.0e5, 1.5e7, 2.3e8", "PBEsol": "6.4e3, 3.6e5, 3.6e7, 4.7e8", "RPBE": "3.1e5, 8.1e6, 3.3e8, 2.6e9", "fastest_over_slowest": "2.3e2, 78, 22, 11"}, "exchange with a surface atom": {"prefactor": "3.5e12, 3.5e12, 3.5e12, 3.5e12 (assumed to be that for hopping in the easiest direction, so these rates may be tenfold off or more)", "r²SCAN+rVV10": "2.4e-1, 1.0e2, 1.1e5, 5.1e6", "PBEsol": "1.7e0, 5.1e2, 3.4e5, 1.2e7", "RPBE": "1.2e0, 3.9e2, 2.8e5, 1.1e7", "fastest_over_slowest": "7.3, 4.9, 3.1, 2.4"}}, "routes_in_r²SCAN+rVV10": {"barrier for hopping, in the easiest direction": "Routes of this height span the whole plane. On the corrected potential one of them has 2 moves, of 2.6 and 3.1 Å, and advances by (-1.9, 5.4) Å.", "barrier for exchange with a surface atom": "On the corrected potential the Ga atom that is pushed out ends 2.8 Å from where the adatom was."}, "sites_and_saddles_in_r²SCAN+rVV10": {"lowest site": {"place": "0.2 Å from a long bridge (the lattice's own site)", "nearest_neighbours_A": "1 Ga at 2.40, 1 Ta at 2.60, 2 Ta at 2.68", "height_over_the_clean_slab's_outermost_atom_A": 1.52, "most_displaced_atom_of_the_slab": "Ga, by 0.34 Å", "adatom's_Bader_charge_e": -0.47, "adatom's_Hirshfeld_moment_muB": 0.0, "change_in_the_work_function_eV": 0.0, "atoms_around_the_adatom_A": "Cu 0.00 0.00 0.00; Ga 1.04 1.47 -1.59; Ta -1.22 -1.73 -1.50; Ta 1.63 -1.39 -1.61; Ta -1.86 1.07 -1.61; Ta -0.14 -0.20 -3.76"}, "saddle of the hop": {"energy_over_the_lowest_site_eV": 0.557, "place": "0.2 Å from a short bridge", "nearest_neighbours_A": "1 Ta at 2.52, 1 Ta at 2.53", "height_over_the_clean_slab's_outermost_atom_A": 1.96, "most_displaced_atom_of_the_slab": "Ta, by 0.15 Å", "adatom's_Bader_charge_e": -0.38, "adatom's_Hirshfeld_moment_muB": 0.0, "change_in_the_work_function_eV": -0.12, "adatom's_rough_share_of_the_motion_along_the_path": 0.96, "atoms_around_the_adatom_A": "Cu 0.00 0.00 0.00; Ta -1.51 -0.36 -1.98; Ta 1.43 -0.20 -2.07; Ga 0.59 2.53 -1.96; Ta -0.41 -2.98 -2.03; Ta -2.27 2.38 -2.08"}, "saddle of the exchange": {"energy_over_the_lowest_site_eV": 0.779, "nearest_neighbours_A": "1 Ga at 2.25, 2 Ta at 2.53, 1 Ta at 2.65", "height_over_the_clean_slab's_outermost_atom_A": 0.8, "most_displaced_atom_of_the_slab": "Ga, by 1.59 Å, with its neighbours 1 Cu at 2.25, 1 Ta at 2.58, 2 Ta at 2.70 Å", "adatom's_Bader_charge_e": -0.67, "adatom's_Hirshfeld_moment_muB": 0.0, "change_in_the_work_function_eV": 0.13, "adatom's_rough_share_of_the_motion_along_the_path": 0.68, "atoms_around_the_adatom_A": "Cu 0.00 0.00 0.00; Ga 1.29 1.83 0.21; Ta 1.50 -1.80 -0.96; Ta -2.19 0.83 -0.96; Ta -1.46 -2.06 -0.81; Ta -0.35 -0.50 -2.98; Ta 3.52 0.83 -0.93; Ta -0.39 3.60 -0.93; Ta 1.55 2.20 -2.96; Ta 2.53 -0.50 -3.13; Ta -1.32 2.22 -3.13"}, "end of the exchange": {"nearest_neighbours_A": "1 Ga at 2.30, 1 Ta at 2.51, 2 Ta at 2.64, 1 Ta at 2.78", "height_over_the_clean_slab's_outermost_atom_A": -0.29, "most_displaced_atom_of_the_slab": "Ga, by 1.88 Å, with its neighbours 1 Cu at 2.30, 1 Ta at 2.62, 2 Ta at 2.75 Å", "place": "in the place of the atom that it pushed out", "adatom's_Bader_charge_e": -0.85, "adatom's_Hirshfeld_moment_muB": 0.0, "change_in_the_work_function_eV": 0.04, "atoms_around_the_adatom_A": "Cu 0.00 0.00 0.00; Ga 0.93 1.32 1.64; Ta -0.82 -1.16 -2.07; Ta 1.13 -2.38 0.18; Ta -2.62 0.28 0.18; Ta 1.17 1.65 -1.91; Ta -1.74 -2.46 0.27; Ta 3.04 0.29 0.20; Ta -0.73 2.97 0.20; Ta 2.08 -1.08 -2.02; Ta -1.71 1.60 -2.02; Ta 2.24 3.17 0.32"}, "other site 1": {"energy_over_the_lowest_site_eV": 0.047, "place": "a long bridge (the lattice's own site)", "nearest_neighbours_A": "2 Ta at 2.54, 1 Ga at 2.72, 1 Ta at 2.93", "height_over_the_clean_slab's_outermost_atom_A": 1.68, "most_displaced_atom_of_the_slab": "Ta, by 0.12 Å", "adatom's_Bader_charge_e": -0.44, "adatom's_Hirshfeld_moment_muB": 0.0, "change_in_the_work_function_eV": -0.1, "atoms_around_the_adatom_A": "Cu 0.00 0.00 0.00; Ta -1.16 -1.34 -1.82; Ta 0.89 1.54 -1.82; Ga 1.75 -1.24 -1.67; Ta -1.98 1.41 -1.65; Ta -0.12 0.09 -3.96"}}, "in_the_other_searches": {"RPBE": {"lowest site": {"place": "0.2 Å from a long bridge (the lattice's own site)", "nearest_neighbours_A": "2 Ta at 2.64, 1 Ta at 2.79", "size_of_the_adatom's_moment_muB": 0.0}, "saddle of the easiest hop": {"place": "a short bridge", "nearest_neighbours_A": "1 Ga at 2.42, 1 Ta at 2.54", "size_of_the_adatom's_moment_muB": 0.0}}}, "clean_surface": {"work_function_eV": {"r²SCAN+rVV10": 4.5, "PBEsol": 4.47, "RPBE": 4.24}, "top_layer's_d_band_centre_from_the_Fermi_level_eV": {"r²SCAN+rVV10": {"Ta": 1.15}}}, "free_atom": {"moment_muB": {"r²SCAN+rVV10": 1.0, "PBEsol": 1.0, "RPBE": 1.0}}, "notes_on_the_results": {"doubts": ["The separate search in RPBE gave a lower barrier for hopping in the easiest direction. Its saddle isn't quite r²SCAN+rVV10's, so the difference may be a missed path's, and not the functional's."]}, "run_times": ["r²SCAN+rVV10 relaxation of a bulk metal in the DFT code (1 atoms): 12 s on 8 vCPUs (AMD EPYC).", "r²SCAN+rVV10 relaxation of a clean slab (64 atoms): 879 s on 16 vCPUs (AMD EPYC).", "search for sites and paths on the learned potential PET-MAD-S v1.6.0 (65 atoms): 452 s on 8 vCPUs (Intel Xeon).", "r²SCAN+rVV10 single points that steer the search in the DFT code, 4 runs (65 atoms): 341 to 821 s each on 16 vCPUs (AMD EPYC, Intel Xeon).", "search for sites and paths on the learned potential PET-OMat-S v1.0.0, corrected to the DFT points so far, 6 runs (65 atoms): 218 to 404 s each on 8 vCPUs (AMD EPYC, Intel Xeon).", "r²SCAN+rVV10 points that settle a minimum, and its search for lower states, in the DFT code, 3 runs (65 atoms): 2,171 to 3,971 s each on 16 vCPUs (AMD EPYC, Intel Xeon).", "r²SCAN+rVV10 points that settle a saddle, and its search for lower states, in the DFT code, 3 runs (65 atoms): 1,088 to 2,599 s each on 16 vCPUs (AMD EPYC, AMD EPYC 9R45, Intel Xeon).", "r²SCAN+rVV10 single point of a clean slab, with the search for lower states, in the DFT code (64 atoms): 937 s on 16 vCPUs (AMD EPYC).", "r²SCAN+rVV10 states of a free atom in the DFT code (1 atoms): 31 s on 8 vCPUs (AMD EPYC).", "r²SCAN+rVV10 single points for the adatom's vibrations in the DFT code, 2 runs (65 atoms): 586 to 749 s each on 16 vCPUs (AMD EPYC, Intel Xeon).", "PBEsol relaxation of a bulk metal in the DFT code (1 atoms): 8 s on 8 vCPUs (AMD EPYC).", "PBEsol relaxation of a clean slab, 2 runs (64 atoms): 69 to 1,706 s each on 16 vCPUs (Intel Xeon).", "PBEsol single point of a clean slab, with the search for lower states, in the DFT code (64 atoms): 1,041 s on 16 vCPUs (Intel Xeon).", "PBEsol states of a free atom in the DFT code (1 atoms): 11 s on 8 vCPUs (AMD EPYC).", "PBEsol points that settle a minimum, and its search for lower states, in the DFT code, 2 runs (65 atoms): 478 to 785 s each on 16 vCPUs (AMD EPYC, Intel Xeon).", "PBEsol points that settle a saddle, and its search for lower states, in the DFT code, 3 runs (65 atoms): 646 to 1,003 s each on 16 vCPUs (AMD EPYC).", "RPBE relaxation of a bulk metal in the DFT code (1 atoms): 9 s on 8 vCPUs (AMD EPYC).", "RPBE relaxation of a clean slab, 2 runs (64 atoms): 122 to 1,297 s each on 16 vCPUs (Intel Xeon).", "RPBE single point of a clean slab, with the search for lower states, in the DFT code (64 atoms): 861 s on 16 vCPUs (Intel Xeon 6975P-C).", "RPBE states of a free atom in the DFT code (1 atoms): 11 s on 8 vCPUs (AMD EPYC).", "RPBE points that settle a minimum, and its search for lower states, in the DFT code, 3 runs (65 atoms): 769 to 914 s each on 16 vCPUs (Intel Xeon, Intel Xeon 6975P-C).", "RPBE points that settle a saddle, and its search for lower states, in the DFT code, 3 runs (65 atoms): 605 to 1,224 s each on 16 vCPUs (AMD EPYC, Intel Xeon, Intel Xeon 6975P-C).", "RPBE single points that steer the search in the DFT code, 2 runs (65 atoms): 222 to 541 s each on 16 vCPUs (AMD EPYC, Intel Xeon)."]}